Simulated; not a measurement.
{"formula": "CaLaAg", "space_group": "I4mm", "property": "Bader charges", "method": {"name": "r²SCAN, with Bader's analysis of the density", "program": "our DFT code", "known_error": "In our tests on over 100 crystals, our DFT code's and VASP's mean charges of an element differed by 0.01 e in the median, and by about 0.3 e at most, in perchlorates, where our DFT code's match a calculation with all the electrons."}, "notes": ["A Bader charge is not an oxidation state: in a salt it's usually smaller, and in an alloy it also counts how the atoms share the space.", "Our own script averages the atoms' charges, and gives any maximum of the density on a bond between two like atoms of a non-metal or metalloid to those atoms.", "Electrons between the atoms, as in an electride, count as an atom's unless the density has a maximum there."], "caution": "The crystal's structure or ground state is in some doubt; see the notes after the results.", "values": {"mean_charges_e": {"Ca": 1.19, "La": 0.45, "Ag": -1.63}, "mean_basin_volumes_Å3": {"Ca": 18.6, "La": 39.1, "Ag": 37.0}}, "structure": {"cell": {"a": 3.717, "c": 13.708}, "sites": [["Ca", "2a", 0, 0, 0], ["La", "2a", 0, 0, 0.2712], ["Ag", "2a", 0, 0, 0.6322]], "relaxed_in": "r²SCAN", "starting_structure": "a calculated one from the Alexandria database"}, "ground_state": {"method": "r²SCAN", "program": "our DFT code", "energy_above_hull_meV_per_atom": 65, "magnetic_order": "ferromagnetic", "kind_of_order_is_decided_in_this_method": false}, "notes_on_the_results": {"notes": ["The remaining notes are on the crystal's structure and ground state.", "The magnetic order is undecided, since a rougher run with opposed spins, which are slight within the atomic spheres, ended near or below parallel spins and wasn't followed up. DFT often gives a metal weak moments that the real one lacks, so this one's may not be real."]}, "run_times": {"this_property": ["Our DFT code, r²SCAN single point with Bader charges (3 atoms, 3,200 k-points, spin-polarised): 77 s on 4 vCPUs (AMD EPYC)."]}}